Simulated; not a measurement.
{"series": "The ions of Ru(OMe)ₙ, in the gas", "what_changes": "the number of OMe ligands, n", "about": "These values are gathered from the members' own records, and the series may have further members that aren't given here. A pair of members is compared in the methods that have both. The methods disagree on it if two put it in opposite orders, each by more than any stated margin, and it's otherwise too close to tell if one is within that margin. Signs are counted likewise. A percentage is null where the mean size is within the margin. Agreement between methods doesn't show that they're right.", "quantities": [{"quantity": "the vertical ionisation energy, in eV", "methods_and_checks": ["Single points in PySCF, in a triple-zeta basis with diffuse functions (quadruple zeta for CCSD(T)), on ωB97X-D3(BJ) structures, with a shared spin–orbit shift and, unless the value is vertical, zero-point energy. A member may never have been made. The check that follows covers only the members that are marked as within it. On 24 measured vertical ionisation energies of transition metals' compounds (d⁰ and d¹⁰ halides and oxides, metallocenes and two carbonyls), ωB97M-V is off by a mean of 0.22 eV (2.3%), which passes the limit of 5% that was set beforehand, as do its trends."], "members": [{"member": "Ru(OMe)", "ωB97M-V": 7.49, "PBE0-D3(BJ)": 7.38, "r²SCAN-D4": 7.34, "B2GP-PLYP-D3(BJ)": 7.38, "CCSD(T)": 7.39}, {"member": "Ru(OMe)2", "note": "In the reference determinant of CCSD(T), Ru(OMe)2⁺ at the neutral's structure is a mixture of spins (⟨S²⟩ is 4.24, against 3.75 for a pure quartet), which makes CCSD(T) less sure.", "ωB97M-V": 8.39, "PBE0-D3(BJ)": 8.18, "r²SCAN-D4": 7.83, "B2GP-PLYP-D3(BJ)": 8.17, "CCSD(T)": 8.35}, {"member": "Ru(OMe)3", "ωB97M-V": 8.08, "PBE0-D3(BJ)": 7.76, "r²SCAN-D4": 7.44, "B2GP-PLYP-D3(BJ)": 7.64, "CCSD(T)": 7.82}], "agreement": {"margin": 0.05, "all methods": {"on_each_member's_sign": {"agree": 3, "disagree": 0}, "on_each_pair's_order": {"agree": 3, "disagree": 0}}, "PBE0-D3(BJ) against ωB97M-V": {"on_each_member's_sign": {"agree": 3, "disagree": 0}, "on_each_pair's_order": {"agree": 3, "disagree": 0}, "mean_difference": -0.213, "mean_absolute_difference_as_percent_of_the_mean_size": 2.7, "mean_absolute_difference_in_changes_between_members_as_percent_of_their_mean_size": 23.3}, "r²SCAN-D4 against ωB97M-V": {"on_each_member's_sign": {"agree": 3, "disagree": 0}, "on_each_pair's_order": {"agree": 3, "disagree": 0}, "mean_difference": -0.45, "mean_absolute_difference_as_percent_of_the_mean_size": 5.6, "mean_absolute_difference_in_changes_between_members_as_percent_of_their_mean_size": 54.4}, "B2GP-PLYP-D3(BJ) against ωB97M-V": {"on_each_member's_sign": {"agree": 3, "disagree": 0}, "on_each_pair's_order": {"agree": 3, "disagree": 0}, "mean_difference": -0.257, "mean_absolute_difference_as_percent_of_the_mean_size": 3.2, "mean_absolute_difference_in_changes_between_members_as_percent_of_their_mean_size": 36.7}, "CCSD(T) against ωB97M-V": {"on_each_member's_sign": {"agree": 3, "disagree": 0}, "on_each_pair's_order": {"agree": 3, "disagree": 0}, "mean_difference": -0.133, "mean_absolute_difference_as_percent_of_the_mean_size": 1.7, "mean_absolute_difference_in_changes_between_members_as_percent_of_their_mean_size": 24.4}}}, {"quantity": "the adiabatic ionisation energy, in eV", "methods_and_checks": ["Single points in PySCF, in a triple-zeta basis with diffuse functions (quadruple zeta for CCSD(T)), on ωB97X-D3(BJ) structures, with a shared spin–orbit shift and, unless the value is vertical, zero-point energy. A member may never have been made. Each ion has the lowest form that any start reached. Other isomers weren't searched for, and may lie lower. The check that follows covers only the members that are marked as within it. On 23 measured adiabatic ionisation energies of transition metals' compounds (small oxides, carbonyls, Cp compounds and three monofluorides), ωB97M-V is off by a mean of 0.22 eV (2.9%), which passes the limit of 5% that was set beforehand, as do its trends."], "members": [{"member": "Ru(OMe)", "ωB97M-V": 7.31, "PBE0-D3(BJ)": 7.23, "r²SCAN-D4": 7.25, "B2GP-PLYP-D3(BJ)": 7.21, "CCSD(T)": 7.26}, {"member": "Ru(OMe)2", "note": "The methods disagree on the spin of Ru(OMe)2⁺: the quartet is lower in r²SCAN-D4, by up to 0.07 eV. The relaxed Ru(OMe)2⁺ is taken as the doublet in every method. CCSD(T) is unsure, since its triples move it by 0.63 eV for this value.", "ωB97M-V": 7.7, "PBE0-D3(BJ)": 7.76, "r²SCAN-D4": 7.63, "B2GP-PLYP-D3(BJ)": 7.42, "CCSD(T)": 7.54}, {"member": "Ru(OMe)3", "ωB97M-V": 7.75, "PBE0-D3(BJ)": 7.49, "r²SCAN-D4": 7.22, "B2GP-PLYP-D3(BJ)": 7.36, "CCSD(T)": 7.55}], "agreement": {"margin": 0.05, "all methods": {"on_each_member's_sign": {"agree": 3, "disagree": 0}, "on_each_pair's_order": {"agree": 1, "disagree": 0, "too_close_to_tell": 2}}, "PBE0-D3(BJ) against ωB97M-V": {"on_each_member's_sign": {"agree": 3, "disagree": 0}, "on_each_pair's_order": {"agree": 2, "disagree": 0, "too_close_to_tell": 1}, "mean_difference": -0.0933, "mean_absolute_difference_as_percent_of_the_mean_size": 1.8, "mean_absolute_difference_in_changes_between_members_as_percent_of_their_mean_size": 72.7}, "r²SCAN-D4 against ωB97M-V": {"on_each_member's_sign": {"agree": 3, "disagree": 0}, "on_each_pair's_order": {"agree": 1, "disagree": 0, "too_close_to_tell": 2}, "mean_difference": -0.22, "mean_absolute_difference_as_percent_of_the_mean_size": 2.9, "mean_absolute_difference_in_changes_between_members_as_percent_of_their_mean_size": 106.8}, "B2GP-PLYP-D3(BJ) against ωB97M-V": {"on_each_member's_sign": {"agree": 3, "disagree": 0}, "on_each_pair's_order": {"agree": 2, "disagree": 0, "too_close_to_tell": 1}, "mean_difference": -0.257, "mean_absolute_difference_as_percent_of_the_mean_size": 3.4, "mean_absolute_difference_in_changes_between_members_as_percent_of_their_mean_size": 65.9}, "CCSD(T) against ωB97M-V": {"on_each_member's_sign": {"agree": 3, "disagree": 0}, "on_each_pair's_order": {"agree": 2, "disagree": 0, "too_close_to_tell": 1}, "mean_difference": -0.137, "mean_absolute_difference_as_percent_of_the_mean_size": 1.8, "mean_absolute_difference_in_changes_between_members_as_percent_of_their_mean_size": 34.1}}}, {"quantity": "the adiabatic electron affinity, in eV", "methods_and_checks": ["Single points in PySCF, in a triple-zeta basis with diffuse functions (quadruple zeta for CCSD(T)), on ωB97X-D3(BJ) structures, with a shared spin–orbit shift and, unless the value is vertical, zero-point energy. A member may never have been made. Each ion has the lowest form that any start reached. Other isomers weren't searched for, and may lie lower. The check that follows covers only the members that are marked as within it. On 36 measured adiabatic electron affinities of transition metals' compounds (mostly oxides and carbonyls, with only two halides), ωB97M-V is off by a mean of 0.20 eV (9.8%), which passes the limit of 12% that was set beforehand, as do its trends."], "members": [{"member": "Ru(OMe)", "note": "ωB97M-V is 0.35 eV from CCSD(T) for this value, so the main value is unsure. The triplet of Ru(OMe)⁻ lies too close to its quintet to be sure of its spin.", "ωB97M-V": 0.83, "PBE0-D3(BJ)": 0.88, "r²SCAN-D4": 0.99, "B2GP-PLYP-D3(BJ)": 0.95, "CCSD(T)": 1.18}, {"member": "Ru(OMe)2", "ωB97M-V": 1.54, "PBE0-D3(BJ)": 1.32, "r²SCAN-D4": 1.35, "B2GP-PLYP-D3(BJ)": 1.5, "CCSD(T)": 1.56}, {"member": "Ru(OMe)3", "note": "The singlet of Ru(OMe)3⁻ lies too close to its triplet to be sure of its spin.", "ωB97M-V": 1.36, "PBE0-D3(BJ)": 1.18, "r²SCAN-D4": 1.11, "B2GP-PLYP-D3(BJ)": 1.13, "CCSD(T)": 1.3}], "agreement": {"margin": 0.05, "all methods": {"on_each_member's_sign": {"agree": 3, "disagree": 0}, "on_each_pair's_order": {"agree": 3, "disagree": 0}}, "PBE0-D3(BJ) against ωB97M-V": {"on_each_member's_sign": {"agree": 3, "disagree": 0}, "on_each_pair's_order": {"agree": 3, "disagree": 0}, "mean_difference": -0.117, "mean_absolute_difference_as_percent_of_the_mean_size": 12.1, "mean_absolute_difference_in_changes_between_members_as_percent_of_their_mean_size": 38.0}, "r²SCAN-D4 against ωB97M-V": {"on_each_member's_sign": {"agree": 3, "disagree": 0}, "on_each_pair's_order": {"agree": 3, "disagree": 0}, "mean_difference": -0.0933, "mean_absolute_difference_as_percent_of_the_mean_size": 16.1, "mean_absolute_difference_in_changes_between_members_as_percent_of_their_mean_size": 57.7}, "B2GP-PLYP-D3(BJ) against ωB97M-V": {"on_each_member's_sign": {"agree": 3, "disagree": 0}, "on_each_pair's_order": {"agree": 3, "disagree": 0}, "mean_difference": -0.05, "mean_absolute_difference_as_percent_of_the_mean_size": 10.5, "mean_absolute_difference_in_changes_between_members_as_percent_of_their_mean_size": 49.3}, "CCSD(T) against ωB97M-V": {"on_each_member's_sign": {"agree": 3, "disagree": 0}, "on_each_pair's_order": {"agree": 3, "disagree": 0}, "mean_difference": 0.103, "mean_absolute_difference_as_percent_of_the_mean_size": 11.5, "mean_absolute_difference_in_changes_between_members_as_percent_of_their_mean_size": 57.7}}}, {"quantity": "the peak of the total cross section for ionisation by electrons, in Å²", "methods_and_checks": ["The binary-encounter-Bethe (BEB) model, on PySCF's Hartree–Fock orbitals with its threshold moved to DFT's ionisation energy, or on G₀W₀'s levels from ωB97X-D3(BJ). Both have core potentials beyond Ne. On 1 measured peak cross section of a transition metal's compound, BEB on Hartree–Fock's levels is off by 0.30 Å² (2.0%), but that is too few to judge."], "members": [{"member": "Ru(OMe)", "note": "Hartree–Fock settled in another electronic state than DFT's, so the sum on its levels is rougher than usual.", "BEB on Hartree–Fock's levels": 11.3, "BEB on G₀W₀'s levels": 13.3}, {"member": "Ru(OMe)2", "BEB on Hartree–Fock's levels": 13.5, "BEB on G₀W₀'s levels": 16.4}, {"member": "Ru(OMe)3", "BEB on Hartree–Fock's levels": 17.3, "BEB on G₀W₀'s levels": 21.5}], "agreement": {"BEB on G₀W₀'s levels against BEB on Hartree–Fock's levels": {"on_each_member's_sign": {"agree": 3, "disagree": 0}, "on_each_pair's_order": {"agree": 3, "disagree": 0}, "mean_difference": 3.03, "mean_absolute_difference_as_percent_of_the_mean_size": 21.6, "mean_absolute_difference_in_changes_between_members_as_percent_of_their_mean_size": 36.7}}}, {"quantity": "the mean static electronic polarisability, in Å³", "methods_and_checks": ["ωB97M-V without its VV10 term, in PySCF, with all electrons in x2c-TZVPPall and diffuse functions. The polarisability is the electronic part alone, from the dipole in small static fields. The check that follows covers only the members that are marked as within it. On 16 measured polarisabilities (of hydrides, halides, three metallocenes and OsO4), ωB97M-V is off by a mean of 0.31 Å³ (3.6%), which passes the limit of 6% that was set beforehand, as do its trends."], "members": [{"member": "Ru(OMe)", "ωB97M-V": 9.35}, {"member": "Ru(OMe)2", "ωB97M-V": 11.6}, {"member": "Ru(OMe)3", "ωB97M-V": 14.2}]}]}